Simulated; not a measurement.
{"formula": "SrPt5Si2", "space_group": "Immm", "property": "electric field gradients and quadrupole couplings", "method": {"name": "r²SCAN", "program": "dft", "known_error": "These runs use's own PAW data, which differ from the ground state's."}, "notes": ["The gradients are for atoms at rest. Vzz is the tensor's principal value of largest size. A coupling is the size of eQVzz/h, for the isotope's tabulated quadrupole moment Q (Stone, IAEA, INDC(NDS)-0833, 2021). A site's number counts its element's sites in the structure's order.", "Spin–orbit coupling is left out, which can move the gradients at and beside Pt. In our tests it moved some heavy elements' by next to nothing, and Bi's in Bi₂Se₃ by over half."], "caution": "Some of these results are doubtful; see the notes after them.", "values": {"sites": {"Sr": {"Vzz_1e21_V_per_m2": 3.55, "asymmetry": 0.29, "isotope": "87Sr", "quadrupole_coupling_size_MHz": 26.2, "highest_NQR_line_MHz": 4.34}, "Pt1": {"Vzz_1e21_V_per_m2": 7.18, "asymmetry": 0.36, "Vzz_axis": "along b"}, "Pt2": {"Vzz_1e21_V_per_m2": -8.51, "asymmetry": 0.0, "Vzz_axis": "towards a neighbouring Si"}, "Si": {"Vzz_1e21_V_per_m2": 3.76, "asymmetry": 0.02}}}, "structure": {"cell": {"a": 3.939, "b": 7.023, "c": 9.865}, "sites": [["Sr", "2a", 0, 0, 0], ["Pt", "2d", 0.5, 0, 0.5], ["Pt", "8l", 0, 0.1972, 0.3466], ["Si", "4j", 0.5, 0, 0.2583]], "relaxed_in": "r²SCAN", "starting_structure": "a calculated one from the Alexandria database"}, "ground_state": {"method": "r²SCAN", "program": "dft", "energy_above_hull_meV_per_atom": 4, "magnetic_order": "none"}, "notes_on_the_results": {"notes": ["By Löwdin's projections in the DFT code, Pt1's d orbitals hold 8.98 electrons, and dxy + dx²−y² − (dxz + dyz)/2 − dz² is −0.14, with z along the axis of Vzz; Pt2's d orbitals hold 9.01 electrons, and dxy + dx²−y² − (dxz + dyz)/2 − dz² is +0.14, with z along the axis of Vzz. These counts move charge from anions to cations, so they compare only between sites with like neighbours, and to about 0.03 electron. A positive imbalance makes Vzz more positive, but uneven p orbitals, which aren't counted, often outweigh it.", "The gradient at Pt1 and Pt2 is what is left of large parts that cancel.", "At Sr and Si, a coarser mesh of k-points may change the gradient by up to a quarter, or by 0.04 × 10²¹ V/m² where it is small.", "We haven't compared a gradient at Pt1 and Pt2 with measurement, so the known error doesn't cover it."]}, "run_times": {"this_property": ["r²SCAN single point with electric field gradients (8 atoms, 3,600 k-points): 3.0 min on 4 vCPUs (Intel Xeon).", "r²SCAN single point with electric field gradients on a coarser k-mesh as a check (8 atoms, 1,536 k-points): 64 s on 4 vCPUs (Intel Xeon).", "r²SCAN single point (8 atoms, 640 k-points): 27 s on 4 vCPUs (AMD EPYC).", "Together these used 18 vCPU-minutes."]}}